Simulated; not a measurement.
{"formula": "Ca2Zn3Sn", "space_group": "Fmmm", "property": "relaxed structure and formation energy", "method": {"name": "r²SCAN", "program": "dft", "known_error": "On alloys and other crystals with few anions or none in our tests, it missed measured formation enthalpies by 0.05 eV per atom and volumes by 1.5% on average. Its competing phases and elements may have used any of our builds. Put on one zero, their energies agreed within 0.13 meV per atom in nine of ten, but about one magnetic run in fifty ended in another state."}, "notes": ["A learned potential took the relaxation's first steps, and DFT finished it. No distortion of lower symmetry was looked for, except any that an order of spins or orbitals brings, so the crystal may be unstable against one.", "The values with spin–orbit coupling rest on a further run, with no atom moved. All the others leave it out.", "The hull is built from a list of measured and predicted phases of these elements, in the same method. Most of those were relaxed by a learned potential and then loosely by DFT, which in a few left the potential's cell as it was.", "The states at the Fermi level are averaged over about 0.1 eV.", "A label such as Ca1 counts that element's sites, in the structure's order.", "The formation energy is relative to fcc Ca, hcp Zn and grey Sn.", "Our list of phases has no other structure of this formula, so none was compared.", "r²SCAN puts grey tin, the reference for Sn, about 0.1 eV per atom too far below white tin, the metal (against the real difference in Mehl et al., arXiv:2010.07168). So a metal's formation energy can be about 0.1 eV too high for each Sn atom, as our fit to measured intermetallics also finds, with a wide scatter. That changes its energy above the hull only where elemental Sn is a competing phase."], "values": {"formation_energy_eV_per_atom": -0.431, "energy_above_hull_meV_per_atom": 39, "cohesive_energy_eV_per_atom": 2.41, "band_gap_eV": 0.0, "states_at_fermi_level_per_eV_per_atom": 0.36, "unenhanced_sommerfeld_coefficient_mJ_per_K2_per_mol_of_atoms": 0.84, "density_g_per_cm3": 4.85, "volume_Å3_per_atom": 22.54, "magnetic_order": "none", "formation_energy_with_spin_orbit_eV_per_atom": -0.432, "band_gap_with_spin_orbit_eV": 0.0, "states_at_fermi_level_with_spin_orbit_per_eV_per_atom": 0.36, "dimensions_of_bonding": 3, "is_polar": false, "nearest_neighbours_Å": {"Zn–Zn": 2.54, "Zn–Sn": 2.71, "Ca–Zn": 3.14, "Ca–Sn": 3.23}, "neighbours": {"Ca1": "4 Sn at 3.25 Å, 8 Zn at 3.27 Å and 2 Ca at 3.71 Å", "Ca2": "10 Zn (6 at 3.14 and 4 at 3.29 Å), 2 Sn at 3.23 Å and 2 Ca at 3.62 and 3.81 Å", "Zn1": "2 Zn at 2.58 Å, 1 Sn at 2.75 Å and 6 Ca (2 at 3.14 and 4 at 3.27 Å)", "Zn2": "2 Zn at 2.54 and 2.58 Å, 1 Sn at 2.71 Å and 6 Ca (2 at 3.14, 2 at 3.27 and 2 at 3.29 Å)", "Sn": "3 Zn (2 at 2.71 and 1 at 2.75 Å) and 6 Ca (2 at 3.23 and 4 at 3.25 Å)"}, "lowest_mixture_of_other_formulas": [{"formula": "CaZn5", "space_group": "P6/mmm", "share_of_atoms": 0.5, "formation_energy_eV_per_atom": -0.263, "structure_is_from": "the Materials Project"}, {"formula": "Ca2Sn", "space_group": "Pnma", "share_of_atoms": 0.25, "formation_energy_eV_per_atom": -0.766, "structure_is_from": "the Materials Project"}, {"formula": "CaZnSn", "space_group": "P6_3mc", "share_of_atoms": 0.25, "formation_energy_eV_per_atom": -0.59, "structure_is_from": "the Materials Project"}], "energy_above_that_mixture_meV_per_atom": 39}, "structure": {"cell": {"a": 7.43, "b": 9.176, "c": 15.868}, "sites": [["Ca", "8f", 0.25, 0.25, 0.25], ["Ca", "8g", 0.2436, 0, 0], ["Zn", "8i", 0, 0, 0.1618], ["Zn", "16m", 0, 0.2433, 0.0801], ["Sn", "8i", 0, 0, 0.3354]], "relaxed_in": "r²SCAN", "before_relaxation": {"source": "a calculated one from the Alexandria database", "space_group": "Fmmm", "cell": {"a": 7.41, "b": 9.278, "c": 16.073}, "sites": [["Ca", "8f", 0.25, 0.25, 0.25], ["Ca", "8g", 0.2444, 0, 0], ["Zn", "8i", 0, 0, 0.1617], ["Zn", "16m", 0, 0.2434, 0.0803], ["Sn", "8i", 0, 0, 0.3349]]}}, "notes_on_the_results": {"notes": ["The relaxed crystal is itself among the listed phases, one from Alexandria.", "No lower state came from starting with parallel spins."]}, "run_times": {"relaxation_and_ground_state": ["The learned potential PET-MAD, first guess at the structure, which DFT may not use (12 atoms): 12 s on 4 vCPUs (AMD EPYC).", "r²SCAN single point, 5 runs (12 atoms): from 13 s (128 k-points, light settings) to 34 s (320 k-points) on 4 vCPUs (AMD EPYC), summing to 1.8 min.", "r²SCAN relaxation (12 atoms, 189 k-points, 5 steps): 14 s on 16 vCPUs (AMD EPYC).", "r²SCAN single point with band energies (12 atoms, 189 k-points, bands at 160 k-points): 19 s on 16 vCPUs (AMD EPYC).", "r²SCAN single point with density of states (12 atoms, 75 k-points, 600-point k-mesh for the density of states): 11 s on 16 vCPUs (AMD EPYC).", "r²SCAN+SOC single point with density of states (12 atoms, 75 k-points, 600-point k-mesh for the density of states): 39 s on 16 vCPUs (AMD EPYC).", "Together these used 30 vCPU-minutes."]}}